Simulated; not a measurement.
{"formula": "V3Sn", "space_group": "Pm-3n", "property": "Bader charges", "method": {"name": "r²SCAN, with Bader's analysis of the density", "program": "our DFT code", "known_error": "In our tests on over 100 crystals, our DFT code's and VASP's mean charges of an element differed by 0.01 e in the median, and by about 0.3 e at most, in perchlorates, where our DFT code's match a calculation with all the electrons."}, "notes": ["A Bader charge is not an oxidation state: in a salt it's usually smaller, and in an alloy it also counts how the atoms share the space.", "Our own script averages the atoms' charges, and gives any maximum of the density on a bond between two like atoms of a non-metal or metalloid to those atoms.", "Electrons between the atoms, as in an electride, count as an atom's unless the density has a maximum there.", "The values leave out spin–orbit coupling.", "The remaining notes are on the crystal's structure and ground state.", "r²SCAN can give a metal moments that are too large, or that the real one lacks, and can choose the wrong order.", "r²SCAN's large moments on V made several metals' volumes over 5% too large in our tests."], "caution": "The crystal's structure or ground state is in some doubt; see the notes after the results.", "values": {"mean_charges_e": {"V": 0.42, "Sn": -1.27}, "mean_basin_volumes_Å3": {"V": 13.4, "Sn": 23.4}}, "structure": {"cell": {"a": 5.027}, "sites": [["V", "6c", 0.25, 0, 0.5], ["Sn", "2a", 0, 0, 0]], "relaxed_in": "r²SCAN", "starting_structure": "a measured one from the Crystallography Open Database"}, "ground_state": {"method": "r²SCAN", "program": "our DFT code", "energy_above_hull_meV_per_atom": 0, "magnetic_order": "antiferromagnetic"}, "notes_on_the_results": {"notes": ["The remaining notes are on the crystal's structure and ground state.", "In its magnetic order, a distortion strains the crystal by up to 0.3% and shifts atoms by up to 0.04 Å, which is averaged out in the structure that is given.", "Spin–orbit coupling takes the ground state's density of states at the Fermi level from 0.18 to 0.30 per eV per atom."]}, "run_times": {"this_property": ["Our DFT code, r²SCAN single point with Bader charges (8 atoms, 686 k-points, spin-polarised): 64 s on 4 vCPUs (AMD EPYC)."]}}